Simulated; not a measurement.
{"material": "amorphous Si₇₉C₂₁ at 2.390 g/cm³", "family": "covalent amorphous films", "design": {"base": "Si", "second": "C", "second_percent": 21, "third": null, "third_percent": 0, "fourth": null, "fourth_percent": 0, "packing": 99}, "nominal_atomic_percent": {"C": 21.0, "Si": 79.0}, "method": "One cell of this glass, which learned potentials quenched from the melt and DFT then relaxed. One cell's values scatter about the glass's. Springs hindered gas molecules from forming while it was hot, and where there is Si they also hinder any O from bonding to C or H. The density is an input. So fast a quench leaves far more dangling bonds than a real film has, and the composition may really crystallise or unmix. VASP then calculated the cells in r²SCAN+rVV10 at one k-point, without spin. A cell counts as relaxed if no force is over 0.15 eV/Å. A learned potential proposes how the ions follow a strain or a field, and directions in which it slides are pinned. That can leave one cell's modulus a fifth too high. The moduli are Voigt's averages, an upper bound. Neighbours are counted within 0.4 Å of the sum of their covalent radii but not across four-membered rings, and their means are over the atoms other than hydrogen. The mean bond length averages each kind of bond's median, and leaves out bonds to hydrogen. The formation energy is from the elements' crystals and molecules, whose runs had their own cutoff and k-meshes, with no correction. The electrons' responses are plain r²SCAN's. The spectrum is of independent electrons on a finer mesh, with the empty bands raised by HSE06's shift. The index is at 633 nm, from ε∞ in a finite field, with that spectrum's dispersion. A defect's absorption can pull a cell's index below √ε∞.", "check_against_measurements": {"summary": "Against measurements on deposited films, at their measured densities, this method's mean error, and its root-mean-square error in a change, were: Young's modulus 15% high and 31% (9 cases, and 4 with no value); index 31% high and 76% (10 cases, and 7 with no value); dielectric constant κ 4% low and 23% (13 cases, and 1 with no value). Over amorphous materials of all sorts, they were 1% high and 2% for 50 bond lengths, and 1% high and 13% for 53 coordination numbers. The index did no better than predicting no change. No formation energy or thermal conductivity was compared.", "properties": {"Young's modulus": {"bar": "missed, with an error in a change of 31%, against a bar of 22% and 143% for predicting no change", "least_change_taken_as_resolved": "37%"}, "dielectric constant κ": {"bar": "missed, with an error in a change of 23%, against a bar of 15% and 40% for predicting no change", "least_change_taken_as_resolved": "27%"}, "mean bond length": {"bar": "missed, with an error in a change of 2.7% among films, against a bar of 2% and 22% for predicting no change", "least_change_taken_as_resolved": "4%"}, "mean coordination number": {"bar": "missed, with an error in a change of 13% (15% among films), against a bar of 10% and 69% for predicting no change", "least_change_taken_as_resolved": "17%"}}, "failed": {"refractive index": "an error in a change of 76%, against a bar of 3.5% and 18% for predicting no change"}}, "atoms_in_the_cell": {"C": 21, "Si": 79}, "density_g_per_cm3": 2.39, "youngs_modulus_gpa": 142.881, "mean_coordination": 3.98, "mean_bond_length_angstrom": 2.194, "formation_energy_ev_per_atom": 0.286, "pressure_gpa": -4.295, "bulk_modulus_gpa": 79.705, "shear_modulus_gpa": 59.473, "failures": [], "structure_from_the_learned_potential": {"cubic_cell_side_angstrom": 11.974, "positions_angstrom": {"C": [[2.131, 8.437, 6.342], [11.435, 10.411, 3.125], [11.405, 7.568, 10.001], [1.086, 8.642, 0.688], [3.471, 3.68, 11.422], [5.899, 3.313, 2.739], [4.385, 10.378, 3.305], [10.076, 2.005, 7.872], [4.302, 1.072, 1.589], [11.488, 0.896, 10.613], [1.272, 10.396, 10.283], [0.911, 11.765, 1.116], [3.602, 10.31, 0.255], [0.348, 1.453, 3.812], [0.195, 4.546, 3.779], [4.164, 1.53, 4.846], [2.446, 1.035, 11.184], [0.588, 3.02, 1.001], [2.787, 3.302, 3.265], [10.708, 9.986, 0.036], [5.526, 1.49, 10.827]], "Si": [[10.386, 4.739, 3.18], [4.268, 2.209, 3.05], [0.017, 10.126, 1.34], [6.219, 1.726, 7.633], [10.486, 1.293, 4.447], [1.126, 6.156, 3.197], [9.79, 11.411, 3.283], [11.255, 10.786, 7.56], [9.138, 3.256, 4.545], [0.129, 4.056, 5.646], [2.551, 1.224, 9.309], [0.872, 5.414, 7.36], [9.823, 7.044, 3.915], [3.045, 3.546, 9.528], [6.966, 2.73, 11.16], [8.191, 9.273, 9.645], [0.977, 2.995, 2.916], [5.895, 8.561, 9.731], [5.319, 4.996, 2.011], [7.946, 9.997, 3.939], [8.226, 8.108, 2.552], [0.128, 9.094, 10.971], [8.449, 0.89, 8.158], [1.038, 1.746, 5.605], [9.461, 1.203, 1.526], [0.863, 11.797, 3.001], [11.379, 7.133, 8.092], [0.681, 6.145, 10.789], [8.425, 6.838, 5.876], [10.903, 2.422, 9.576], [10.146, 11.796, 11.551], [3.963, 1.877, 11.843], [4.863, 0.644, 9.234], [9.554, 7.556, 10.541], [1.903, 4.34, 0.349], [8.609, 5.501, 9.899], [2.644, 10.694, 4.064], [2.591, 7.219, 9.6], [0.733, 4.181, 9.357], [11.092, 0.931, 6.674], [6.411, 4.69, 10.054], [9.942, 3.62, 6.739], [6.193, 0.445, 1.677], [5.928, 1.353, 5.337], [6.783, 3.426, 4.409], [4.651, 10.362, 10.543], [4.92, 6.14, 6.832], [7.645, 9.064, 6.169], [3.352, 9.765, 7.045], [2.047, 8.322, 4.427], [3.115, 3.139, 5.212], [7.229, 2.453, 1.543], [8.863, 10.445, 7.657], [2.122, 11.269, 11.724], [4.821, 5.013, 11.714], [4.084, 8.477, 3.006], [9.388, 3.496, 10.982], [2.983, 4.965, 2.41], [0.091, 7.101, 1.148], [0.485, 11.796, 9.353], [3.038, 8.575, 0.76], [5.487, 8.491, 7.355], [0.765, 1.373, 0.052], [6.315, 11.851, 11.352], [5.083, 4.088, 8.208], [4.323, 7.221, 11.128], [2.702, 9.599, 9.332], [11.576, 8.836, 4.226], [6.049, 11.318, 3.773], [2.69, 6.81, 7.218], [9.443, 5.745, 7.692], [6.452, 5.763, 5.07], [8.296, 11.586, 10.207], [9.84, 8.361, 0.716], [0.23, 8.842, 6.581], [3.019, 0.25, 5.778], [4.075, 11.244, 1.727], [6.071, 6.988, 3.014], [10.629, 3.331, 1.118]]}}, "structure_relaxed_by_dft": {"cubic_cell_side_angstrom": 11.974, "positions_angstrom": {"C": [[1.986, 8.138, 6.32], [11.443, 10.421, 3.205], [11.401, 7.539, 10.046], [1.077, 8.616, 0.739], [3.474, 3.654, 11.349], [5.981, 3.396, 2.612], [4.26, 10.511, 3.467], [10.102, 1.964, 7.895], [4.33, 1.112, 1.559], [11.505, 0.853, 10.666], [1.284, 10.354, 10.318], [1.046, 11.724, 1.251], [3.654, 10.281, 0.288], [0.366, 1.464, 3.822], [0.198, 4.525, 3.77], [4.362, 1.952, 4.767], [2.457, 0.992, 11.178], [0.587, 3.022, 0.974], [2.791, 3.356, 3.148], [10.722, 9.997, 0.099], [5.549, 1.488, 10.768]], "Si": [[10.399, 4.767, 3.151], [4.32, 2.337, 2.951], [0.044, 10.131, 1.418], [6.26, 1.653, 7.557], [10.505, 1.313, 4.471], [1.146, 6.087, 3.182], [9.78, 11.441, 3.311], [11.294, 10.758, 7.565], [9.188, 3.292, 4.519], [0.115, 4.041, 5.638], [2.557, 1.156, 9.255], [0.772, 5.339, 7.409], [9.797, 7.057, 3.891], [3.026, 3.469, 9.452], [6.956, 2.748, 11.087], [8.194, 9.23, 9.648], [0.985, 2.986, 2.882], [5.89, 8.518, 9.706], [5.333, 5.072, 1.913], [7.921, 10.013, 3.943], [8.17, 8.138, 2.548], [0.136, 9.076, 11.03], [8.472, 0.827, 8.19], [1.042, 1.873, 5.613], [9.468, 1.23, 1.532], [0.922, 11.737, 3.214], [11.32, 7.095, 8.153], [0.672, 6.104, 10.834], [8.407, 6.818, 5.861], [10.927, 2.382, 9.613], [10.132, 11.791, 11.591], [3.968, 1.861, 11.8], [4.869, 0.663, 9.175], [9.548, 7.532, 10.588], [1.913, 4.336, 0.263], [8.586, 5.494, 9.917], [2.857, 11.061, 4.716], [2.571, 7.197, 9.587], [0.697, 4.115, 9.388], [11.156, 0.921, 6.679], [6.386, 4.698, 9.981], [9.949, 3.594, 6.748], [6.17, 0.387, 1.61], [6.054, 1.433, 5.233], [6.889, 3.465, 4.286], [4.624, 10.3, 10.523], [4.892, 6.059, 6.781], [7.629, 9.048, 6.153], [3.155, 9.55, 6.789], [1.88, 7.98, 4.414], [3.244, 3.458, 5.065], [7.209, 2.417, 1.452], [8.892, 10.376, 7.661], [2.17, 11.23, 11.755], [4.798, 5.015, 11.623], [3.915, 8.576, 3.12], [9.368, 3.467, 10.961], [2.971, 5.002, 2.263], [0.038, 7.073, 1.204], [0.494, 11.76, 9.401], [3.025, 8.568, 0.815], [5.434, 8.447, 7.3], [0.808, 1.333, 0.099], [6.277, 11.816, 11.273], [5.087, 4.023, 8.147], [4.292, 7.223, 11.125], [2.666, 9.592, 9.244], [11.576, 8.824, 4.256], [6.033, 11.351, 3.744], [2.644, 6.618, 7.26], [9.407, 5.714, 7.708], [6.443, 5.749, 5.026], [8.301, 11.53, 10.23], [9.82, 8.366, 0.759], [0.137, 8.729, 6.619], [3.225, 1.026, 6.025], [4.006, 11.3, 1.784], [5.976, 7.054, 3.028], [10.635, 3.346, 1.095]]}}, "run_times": ["melt and quenches on learned NEPs in LAMMPS, and an anneal on PET-MAD-S 1.6, 6 runs (100 atoms): 3,380 to 8,695 s each on 4 vCPUs (AMD EPYC).", "r²SCAN+rVV10 relaxation in VASP, 6 runs (100 atoms): 444 to 670 s each on 16 vCPUs (AMD EPYC, Intel Xeon).", "r²SCAN response to a field in VASP, with no result, 3 runs: 85 to 135 s each on 16 vCPUs (AMD EPYC).", "r²SCAN+rVV10 elastic constants in VASP, 6 runs (100 atoms): 587 to 1,336 s each on 16 vCPUs (AMD EPYC, Intel Xeon).", "HSE06 levels in VASP, 4 runs (100 atoms): 150 to 177 s each on 16 vCPUs (AMD EPYC).", "r²SCAN optical spectrum in VASP, 4 runs (100 atoms): 407 to 1,300 s each on 16 vCPUs (AMD EPYC).", "r²SCAN response to a field in VASP (100 atoms): 2,053 s on 16 vCPUs (Intel Xeon).", "r²SCAN+rVV10 force constants in VASP (100 atoms): 969 s on 16 vCPUs (Intel Xeon)."]}